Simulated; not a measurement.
{"series": "HfO2 with 4 Ce on cation sites, in a cell of 32 formula units, as a (111) film", "what_changes": "the strain", "about": "These values are gathered from the members' own records, and the series may have further members that aren't given here. A pair of members is compared in the methods that have both. The methods disagree on it if two put it in opposite orders, each by more than any stated margin, and it's otherwise too close to tell if one is within that margin. Signs are counted likewise. A percentage is null where the mean size is within the margin. Agreement between methods doesn't show that they're right.", "quantities": [{"quantity": "the monoclinic (P2₁/c) phase's energy over that of the polar phase in the film's named orientation, in meV per formula unit"}, {"quantity": "the tetragonal (P4₂/nmc) phase's energy over that of the polar phase in the film's named orientation, in meV per formula unit"}, {"quantity": "the best-oriented polar phase's energy over that of the polar phase in the film's named orientation, in meV per formula unit"}, {"quantity": "the polar phase's gap, in eV", "methods_and_checks": ["DFT, from structures that the learned potential PET-MAD proposed. Each semilocal functional has its own relaxations, and any other method is a single point on those of r²SCAN+rVV10. A film is a bulk cell, strained from its own composition's stress-free polar phase. The gap counts a defect's level. The nearest checks against measurements follow. The HSE06 gap, against a film of Hf0.5Zr0.5O2: 6% too high on 1 value (mark 10%). This met our marks."], "agreement": {"margin": 0.03, "all methods": {"on_each_pair's_order": {"agree": 3, "disagree": 0}}}}, {"quantity": "the barrier to uniform reversal by the tetragonal structure, in meV per formula unit"}, {"quantity": "the barrier to uniform reversal across the cation planes, in meV per formula unit"}, {"quantity": "the barrier on the lowest free path found, in meV per formula unit"}, {"quantity": "the polarisation that reverses by the tetragonal structure, in μC/cm²", "methods_and_checks": ["DFT, from structures that the learned potential PET-MAD proposed. Each semilocal functional has its own relaxations, and any other method is a single point on those of r²SCAN+rVV10. A film is a bulk cell, strained from its own composition's stress-free polar phase. The nearest checks against measurements follow, for r²SCAN+rVV10. The polarisation by the tetragonal route, against spontaneous ones inferred from Y-doped HfO2 films: 12% off on 3 values (mark 20%). This met our marks. That polarisation, against √3 times the remanent one of (111) HfO2 films with Ce, Y or Zr: 2.1 times as large on 5 values (mark 20%); the changes are 46% off; 2 of 2 go the right way. This missed our marks. A remanent value counts only the part of a film that is polar and switches."], "agreement": {"margin": 0.3, "all methods": {"on_each_pair's_order": {"agree": 3, "disagree": 0}}}}, {"quantity": "the polarisation that reverses across the cation planes, in μC/cm²", "methods_and_checks": ["DFT, from structures that the learned potential PET-MAD proposed. Each semilocal functional has its own relaxations, and any other method is a single point on those of r²SCAN+rVV10. A film is a bulk cell, strained from its own composition's stress-free polar phase. The nearest checks against measurements follow, for r²SCAN+rVV10. The polarisation by the tetragonal route, against spontaneous ones inferred from Y-doped HfO2 films: 12% off on 3 values (mark 20%). This met our marks. That polarisation, against √3 times the remanent one of (111) HfO2 films with Ce, Y or Zr: 2.1 times as large on 5 values (mark 20%); the changes are 46% off; 2 of 2 go the right way. This missed our marks. A remanent value counts only the part of a film that is polar and switches."], "agreement": {"margin": 0.3, "all methods": {"on_each_pair's_order": {"agree": 3, "disagree": 0}}}}]}